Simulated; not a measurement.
{"formula": "K2Mg(CO3)2", "space_group": "R-3m", "property": "effective masses", "method": {"name": "r²SCAN without spin–orbit coupling or phonons, as the bare bands' conductivity masses, averaged over each edge's carriers at 300 K", "program": "The DFT code and BoltzTraP2 26.3.1", "known_error": "In our tests against HSE06 with spin–orbit coupling, r²SCAN's mean masses were 8% off for the electrons of 12 semiconductors and 13% off for the holes of nine, which were mostly too light."}, "notes": ["A carrier's mass is the harmonic mean over directions.", "The distance to the next band is the least at one k-point, among the states within 0.1 eV of the edge.", "The remaining notes are on the crystal's structure and ground state.", "The gap in r²SCAN is typically 20 to 30% too narrow, by our tests."], "structure": {"cell": {"a": 5.154, "c": 17.184}, "sites": [["K", "6c", 0, 0, 0.2103], ["Mg", "3a", 0, 0, 0], ["C", "6c", 0, 0, 0.404], ["O", "18h", 0.1443, 0.8557, 0.5947]], "relaxed_in": "r²SCAN", "starting_structure": "a calculated one from the Materials Project"}, "values": {"electron_mass_mₑ": 1.2, "electron_masses_by_direction_mₑ": {"in the ab plane": 1.1, "along c": 1.4}, "electron_density_of_states_mass_mₑ": 1.1, "effective_density_of_conduction_states_at_300_K_per_cm3": 3.1e+19, "conduction_bottom_at": "Γ", "distance_to_the_next_conduction_band_eV": 0.58, "hole_mass_mₑ": 2.0, "hole_masses_by_direction_mₑ": {"in the ab plane": 1.4, "along c": 28}, "hole_density_of_states_mass_mₑ": 3.0, "effective_density_of_valence_states_at_300_K_per_cm3": 1.3e+20, "valence_top_at": "Γ", "distance_to_the_next_valence_band_eV": 0.19}, "ground_state": {"method": "r²SCAN", "program": "dft", "energy_above_hull_meV_per_atom": 0, "magnetic_order": "none"}, "run_times": {"this_property": ["r²SCAN single point with band energies, 3 runs (11 atoms, 108 k-points): from 6 s (bands at 27 k-points) to 8 s (bands at 94 k-points) on 4 vCPUs (AMD EPYC), summing to 21 s.", "r²SCAN single point with band energies, 2 runs (11 atoms, 108 k-points, bands at 320 k-points): 6 s each on 16 vCPUs (AMD EPYC).", "BoltzTraP2, band interpolation and Boltzmann transport (11 atoms, 3 bands, 148 irreducible k-points): 4 s on 4 vCPUs (AMD EPYC).", "Together these used 4.9 vCPU-minutes."]}}